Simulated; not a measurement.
{"series": "Permittivity and gap: perovskite ATiO₃ with 6 Sr for A and 6 Hf for Ti in 8 formula units, with its cations in a quasi-random order, stress-free", "what_changes": "A", "about": "These values are gathered from the members' own records, and the series may have further members that aren't given here. A pair of members is compared in the methods that have both. The methods disagree on it if two put it in opposite orders, each by more than any stated margin, and it's otherwise too close to tell if one is within that margin. Signs are counted likewise. A percentage is null where the mean size is within the margin. Agreement between methods doesn't show that they're right.", "quantities": [{"quantity": "1000 over the mean static permittivity", "methods_and_checks": [{"for": ["Ba"], "about": "DFT in VASP at 0 K, in small ordered cells, from structures that the learned potential PET-MAD proposed. Each functional has its own relaxations. A ferroelectric cell's permittivity is that of one frozen domain. So a dopant or strain that makes it more polar can lower it here, and yet raise it at room temperature, by bringing the Curie point nearer. No such permittivity has a check against measurements. Of the checks against measurements that bear on such cells, r²SCAN+rVV10 passed 2 and missed 1, as the members' records say. It missed the check of changes with doping and alloying. A doped cell is one arrangement in one shape of cell, either of which can decide the sign of a change."}, {"for": ["Ca"], "about": "DFT in VASP at 0 K, in small ordered cells, from structures that the learned potential PET-MAD proposed. Each functional has its own relaxations. A ferroelectric cell's permittivity is that of one frozen domain. So a dopant or strain that makes it more polar can lower it here, and yet raise it at room temperature, by bringing the Curie point nearer. No such permittivity has a check against measurements. Of the checks against measurements that bear on such cells, r²SCAN+rVV10 passed 2 and missed 1, as the members' records say. It missed the check of changes with doping and alloying. A doped cell is one arrangement in one shape of cell, either of which can decide the sign of a change. Undoped CaTiO₃'s permittivity in r²SCAN+rVV10 is about 290 to 590 along its axes, against a measured 170 at room temperature (quoted by Železný and others)."}], "members": [{"member": "Ba", "note": "As the cell repeats, its remaining Ba and Ti atoms form endless rows of sites under 4 Å apart. By formal charges, its ions' shifts give a polarisation in µC/cm² of 8.3 in r²SCAN+rVV10, 10 in PBEsol and 9.6 in the LDA. Its own record lists a doubt."}, {"member": "Ca", "note": "As the cell repeats, its remaining Ca and Ti atoms form endless rows of sites under 4 Å apart. Its own record lists a doubt."}]}, {"quantity": "the permittivity between fields of ±1 MV/cm along the most polarisable axis", "methods_and_checks": ["DFT in VASP at 0 K, in small ordered cells, from structures that the learned potential PET-MAD proposed. Each functional has its own relaxations. For such cells it has no check against measurements. A doped cell is one arrangement in one shape of cell, either of which can decide the sign of a change."], "members": [{"member": "Ba", "note": "As the cell repeats, its remaining Ba and Ti atoms form endless rows of sites under 4 Å apart. Its own record lists a doubt."}, {"member": "Ca", "note": "As the cell repeats, its remaining Ca and Ti atoms form endless rows of sites under 4 Å apart. Its own record lists a doubt."}]}, {"quantity": "the gap, in eV", "methods_and_checks": ["DFT in VASP at 0 K, in small ordered cells, from structures that the learned potential PET-MAD proposed. Each functional has its own relaxations, but for the hybrids and any G₀W₀, which are on the r²SCAN+rVV10 structures. Of the checks against measurements that bear on such cells, HSE06 passed 1 and missed none, as the members' records say. A doped cell is one arrangement in one shape of cell, either of which can decide the sign of a change."], "members": [{"member": "Ba", "note": "As the cell repeats, its remaining Ba and Ti atoms form endless rows of sites under 4 Å apart. Its own record lists a doubt.", "r²SCAN+rVV10": 3.37, "PBEsol": 2.99, "LDA": 2.96, "HSE06": 4.53, "dielectric-dependent hybrid": 4.89}, {"member": "Ca", "note": "As the cell repeats, its remaining Ca and Ti atoms form endless rows of sites under 4 Å apart. Its own record lists a doubt.", "r²SCAN+rVV10": 3.52, "PBEsol": 3.13, "LDA": 3.07, "HSE06": 4.7, "dielectric-dependent hybrid": 5.09}], "agreement": {"margin": 0.02, "all methods": {"on_each_member's_sign": {"agree": 2, "disagree": 0}, "on_each_pair's_order": {"agree": 1, "disagree": 0}}, "PBEsol against r²SCAN+rVV10": {"on_each_member's_sign": {"agree": 2, "disagree": 0}, "on_each_pair's_order": {"agree": 1, "disagree": 0}, "mean_difference": -0.385, "mean_absolute_difference_as_percent_of_the_mean_size": 11.2, "mean_absolute_difference_in_changes_between_members_as_percent_of_their_mean_size": 6.7}, "LDA against r²SCAN+rVV10": {"on_each_member's_sign": {"agree": 2, "disagree": 0}, "on_each_pair's_order": {"agree": 1, "disagree": 0}, "mean_difference": -0.43, "mean_absolute_difference_as_percent_of_the_mean_size": 12.5, "mean_absolute_difference_in_changes_between_members_as_percent_of_their_mean_size": 26.7}, "HSE06 against r²SCAN+rVV10": {"on_each_member's_sign": {"agree": 2, "disagree": 0}, "on_each_pair's_order": {"agree": 1, "disagree": 0}, "mean_difference": 1.17, "mean_absolute_difference_as_percent_of_the_mean_size": 34.0, "mean_absolute_difference_in_changes_between_members_as_percent_of_their_mean_size": 13.3}, "dielectric-dependent hybrid against r²SCAN+rVV10": {"on_each_member's_sign": {"agree": 2, "disagree": 0}, "on_each_pair's_order": {"agree": 1, "disagree": 0}, "mean_difference": 1.54, "mean_absolute_difference_as_percent_of_the_mean_size": 44.8, "mean_absolute_difference_in_changes_between_members_as_percent_of_their_mean_size": 33.3}}}]}